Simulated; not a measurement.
{"formula": "ZrGeO4", "space_group": "I4_1/a", "property": "point defect", "of": {"defect": "Cl on O's site"}, "method": {"name": "r²SCAN supercell at one k-point, searched from several starting structures in PBEsol, relaxed in VASP, given its energies by single points in our DFT code, corrected for its size, and set against HSE06's band edges", "program": "VASP 6.6.1 for the supercells' structures, with our DFT code for their energies, our DFT code for the band edges and the permittivity, and pydefect 0.10.1 for the correction", "known_error": "Twenty donors' levels were 0.15 eV from measured ones on average, but the seven deeper than 0.1 eV were 0.4 off and the worst 1.4; formation energies were 0.5 eV off for Schottky and Frenkel pairs, nearly all in halides, and a like calculation of neutral oxygen vacancies was 0.8 eV off. All those tests but the oxygen vacancies' had VASP's energies for the supercells, and not our DFT code's. The cells weren't relaxed again in our DFT code, which would usually change the energies only slightly."}, "notes": ["Charges from +1 to −1 were calculated, in a supercell of 96 atoms whose images lie 9.7 Å apart. There, at one mean-value k-point, away from Γ, VASP relaxed ten defect structures with PBEsol, and then, with r²SCAN, the best at each charge that the defect held. A relaxation stops, often at its first step in the second functional, once it is predicted to gain under 4 meV more in the first or 8 meV in the second, and that gain is counted. One that runs out of steps may have up to 50 meV left. The size correction (after Kumagai and Oba) uses a static permittivity of 14.5 to 18.4 by axis.", "The remaining notes are on the crystal's structure and ground state.", "The gap in r²SCAN is typically 20 to 30% too narrow, by our tests."], "caution": "Some of these results are doubtful; see the notes after them.", "values": {"host_band_gap_eV": 5.78, "stable_charges": [1, -1], "transition_levels": [{"charges": "+1/-1", "above_valence_band_eV": 4.91, "below_conduction_band_eV": 0.86}], "formation_energy_with_fermi_level_at_valence_band_top_eV": {"+1": -0.81, "-1": 9.02}, "formation_energy_with_fermi_level_in_mid_gap_eV": 2.08, "growth_for_these_energies": {"favours_the_defect": "most", "chemical_potentials_from_elements_at_0_K_eV": {"Cl": -1.37, "O": -2.79}, "in_equilibrium_with": ["elemental Ge", "solid GeCl₄ from the Materials Project", "solid ZrO₂ from the Materials Project"]}}, "structure": {"origin_choice": 2, "cell": {"a": 4.872, "c": 10.595}, "sites": [["Zr", "4a", 0, 0.25, 0.125], ["Ge", "4b", 0, 0.25, 0.625], ["O", "16f", 0.172, 0.0166, 0.2935]], "relaxed_in": "r²SCAN", "starting_structure": "a measured one from the Crystallography Open Database"}, "ground_state": {"method": "r²SCAN", "program": "our DFT code", "energy_above_hull_meV_per_atom": 0, "magnetic_order": "none"}, "notes_on_the_results": {"notes": ["Aligned by the mean electrostatic potential, HSE06's valence-band top lies 0.79 eV below r²SCAN's, and its conduction-band bottom 0.38 eV above r²SCAN's, whose gap is 4.60 eV with the supercell's settings. Unless it is said below, a deep level stays put while those edges move, so its depth changes by that edge's shift.", "The formation energies and levels are from single points in our DFT code with r²SCAN, at the same k-point, on the structures that VASP relaxed: the perfect cell's and the defect's at charges of +1 and −1, and also as the trapped electron distorts it. The elements' energies are our DFT code's too, as the chemical potentials are. The structures, the spins, the orbitals that decide which states count and the relaxation that follows a capture are VASP's. So are r²SCAN's own gap and band edges above.", "The level (+1/−1) takes more than one electron at once (negative U), and there the charge 0 lies 0.21 eV higher with its electron self-trapped (and its self-interaction taken out).", "At a charge of +1, it has 2 Ge at 2.27 to 2.74 Å, 2 Zr at 2.46 to 2.55 Å and 5 O at 2.63 to 2.75 Å, where O had 2 Ge at 1.77 to 2.73 Å, 2 Zr at 2.14 to 2.28 Å and 5 O at 2.57 to 2.79 Å. At a charge of −1, it has 2 Zr at 2.47 to 2.52 Å, 2 Ge at 2.49 to 2.78 Å and 9 O at 2.62 to 2.91 Å, where O had 2 Ge at 1.77 to 2.73 Å, 2 Zr at 2.14 to 2.28 Å and 9 O at 2.57 to 2.86 Å, and one Ge atom has moved 1.0 Å away from the defect's site.", "The following capture's numbers are only for information, and aren't settled, since one of its two states is never stable. At a charge of 0 the defect can capture a hole from the valence-band top, which frees 5.12 eV. The atoms then move, by 2.3 amu^½ Å in mass-weighted distance, and give 1.33 eV to phonons, so the emission peaks at 3.79 eV. Of that relaxation, 0.29 eV is the correction for the cell's size, mostly for the ions' polarisation beyond it. The motion and its forces are only those within the cell. By the forces that set off that motion, the phonons' mean energy is 75 meV, and so the Huang–Rhys factor is 18. That makes the band 0.74 eV wide at half its height in the cold, and 0.79 eV at 300 K. The two states' parabolas cross 2.7 eV up, which is the classical barrier to capture without light. Any error in HSE06's gap passes into these energies. This capture is at the level (+1/0), 5.12 eV above the valence-band top and 0.65 eV below the conduction-band bottom. That isn't among the levels above, since the state at a charge of 0 misses being stable by 0.21 eV where it comes nearest. In that state the electron traps itself. 37% of its orbital is on one Ge, with 29% in all on three O nearby. The Ge's 4 bonds to O, of 1.76 to 1.91 Å, lengthen by between 0.07 and 0.12 Å, and its bond to Cl, of 2.27 Å, lengthens by 0.04 Å.", "With the Fermi level at the valence-band top, the formation energy is 4.31 eV at a charge of 0. By these runs that charge is never stable.", "Cl₂ and O₂ are taken as no richer than at 1000 K and 1 bar, and all else is at 0 K. With the Fermi level less than 0.81 eV above the valence-band top its energy is below zero, so it would form until it had pushed the Fermi level back.", "Only the nearest neighbours are listed, so longer bonds may be left out. HSE06 often makes so wide a gap too narrow, by a few tenths of an eV or, in the widest, by over 2 eV, so levels may lie further from one edge or both than is given, and one just inside the true gap may be missed. The edges' error also passes into the formation energies of charged states, and of those with a shallow or localised carrier."]}, "run_times": {"this_property": ["Our DFT code, r²SCAN single point, 5 runs: from 4 s (12 atoms, 75 k-points) to 62 s (96 atoms, 1 k-point) on 4 vCPUs (Intel Xeon), summing to 3.5 min.", "Our DFT code, HSE06 single point with band energies (12 atoms, 4×4×4 k-mesh, bands at 4 k-points): 38 s on 16 vCPUs (AMD EPYC).", "Our DFT code, r²SCAN single point with band energies, 2 runs (12 atoms, 147 k-points): 6 s (bands at 18 k-points) and 8 s (bands at 4 k-points) on 4 vCPUs.", "Our DFT code, r²SCAN DFPT Γ-point phonons, permittivity and Born charges with their ground state (12 atoms, 75 k-points, further k-points of its own for the field's response): 14 s on 16 vCPUs (AMD EPYC).", "pydefect, finite-size charge corrections, 16 runs: 2 to 4 s each on 4 vCPUs (AMD EPYC), summing to 43 s.", "Its runs, timed or not, include those on the perfect crystal, and any on an element, but not those behind its hull of competing phases."]}}